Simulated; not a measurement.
{"formula": "Cd4Te2SeS", "space_group": "I-42m", "property": "second-order optical susceptibility", "method": {"name": "r²SCAN perturbation theory to third order, for the electrons at low frequency with the ions held, on the structure from r²SCAN+rVV10", "program": "The DFT code, with our own scripts for the figures over directions", "known_error": "In our tests on CdTe, ZnGeP₂, GaAs and ZnO, whose gaps in r²SCAN are under 1.5 eV, the largest entries were 1.2, 1.2, 1.35 and 3.2 times those measured with infrared light (ZnO's by Zu et al., arXiv:2304.14532), and a smaller entry was far rougher."}, "notes": ["The response has local fields but no excitons, and keeps r²SCAN's own gap, which is about 1.0 eV on its k-mesh, though a mesh can miss the band edges.", "d is half of χ⁽²⁾, in Voigt's notation with x, y and z along a, b and c. Symmetry, and Kleinman's at low frequency, gives the entries that aren't listed, and all change sign in the inverted crystal.", "A powder's d is Kurtz and Perry's root mean square over orientations, which ignores phase matching. The largest d is a size, without its sign.", "A direction in square brackets is a lattice vector's.", "The values leave out spin–orbit coupling.", "The remaining notes are on the crystal's structure and ground state.", "Without spin–orbit coupling, a narrow gap in r²SCAN+rVV10 of a compound of Sb, Te, Hg or Tl can be too wide as well as too narrow.", "With spin–orbit coupling a gap in r²SCAN+rVV10 is usually too narrow, so it needn't be nearer the real one than the gap without."], "values": {"powder_d_pm_per_V": 33.6, "largest_d_with_pump_and_harmonic_polarised_alike_pm_per_V": 45.9, "light_polarised_for_that_d": "along [221]", "d_pm_per_V": {"d14": 39.7}, "refractive_indices_for_light_polarised": {"across c": 2.627, "along c": 2.622}, "miller_ratio_pm_per_V": 0.164}, "structure": {"cell": {"a": 6.262, "c": 12.422}, "sites": [["Cd", "8i", 0.2426, 0.2426, 0.3871], ["Te", "4d", 0, 0.5, 0.25], ["Se", "2a", 0, 0, 0], ["S", "2b", 0, 0, 0.5]], "relaxed_in": "r²SCAN+rVV10", "starting_structure": "a calculated one from the Alexandria database"}, "ground_state": {"method": "r²SCAN+rVV10", "program": "dft", "energy_above_hull_meV_per_atom": 26, "magnetic_order": "none"}, "notes_on_the_results": {"notes": ["Miller's ratio is the powder's d over the cube of the mean linear susceptibility. The run bounds its own numerical error at 0.04 pm/V in an entry of d."]}, "run_times": {"this_property": ["r²SCAN DFPT Raman tensors and χ⁽²⁾ with their ground state (8 atoms, 4×4×4 k-mesh, 10×10×10 k-mesh for the density and further k-points of its own for the field's response): 7.4 min on 16 vCPUs (AMD EPYC)."]}}